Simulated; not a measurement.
{"formula": "CaNiIn5", "space_group": "P4/mmm", "property": "surface energy and work function", "of": {"face": "(1 0 0)", "termination": "half a plane of In, with CaNiIn2 at 2.30 Å beneath it as cut"}, "method": {"name": "r²SCAN on a slab", "program": "dft", "known_error": "In our r²SCAN tests, work functions were 0.2 eV too low on average and up to 0.7 (37 faces of 16 crystals), and five elements' mean surface energies within 21% of measurement; compounds' are untested."}, "notes": ["The slab has no spin, so any moment that Ni would take up at the face is left out.", "The surface stress is rough: in our test on one face of a metal, it went from 0.8 to 1.9 N/m with the mesh and the thickness.", "The cut leaves half of one plane on each side, and a face that ends in a whole plane can have very different values.", "The cut breaks 20.3 In–In (2.91 to 3.26 Å), 11.6 Ca–In (3.24 to 3.26 Å) and 5.8 Ni–In (2.73 Å) bonds per nm², for the two new faces together.", "The slab is bare and stoichiometric. A learned potential (PET-OMat) chose its cut and starting positions, from which r²SCAN relaxed it. A reconstruction may have been missed, and no other thickness was tried."], "values": {"surface_energy_J_per_m2": 0.8, "work_function_eV": 3.95, "tensile_surface_stress_averaged_over_directions_N_per_m": 1.0, "outer_atoms_move_out_from_slab_middle_A": {"In": -0.09}}, "structure": {"cell": {"a": 4.607, "c": 7.479}, "sites": [["Ca", "1a", 0, 0, 0], ["Ni", "1b", 0, 0, 0.5], ["In", "1c", 0.5, 0.5, 0], ["In", "4i", 0, 0.5, 0.3052]], "relaxed_in": "r²SCAN", "starting_structure": "a calculated one from the Alexandria database", "slab": {"atoms": 42, "thickness_A": 13.8, "surface_cell": {"a": 4.61, "b": 14.96, "gamma": 90.0}}}, "ground_state": {"method": "r²SCAN", "program": "dft", "energy_above_hull_meV_per_atom": 18, "magnetic_order": "none"}, "notes_on_the_results": {"notes": ["Another cut of this face gives 0.74 J/m², as the mean of its two sides."]}, "run_times": {"this_property": ["The learned potential PET-OMat, first guess at the structure, which DFT may not use (7 atoms): 8 s on 4 vCPUs (Intel Xeon).", "The learned potential PET-OMat, screening and relaxations of candidate slabs, 3 runs (at most 112 atoms): from 29 s (1 face) to 2.8 min (13 faces) on 16 vCPUs, summing to 4.0 min.", "r²SCAN relaxation in a fixed cell, 4 runs (cell with vacuum): from 19 s (14 atoms, 64 k-points, 4 steps) to 3.2 min (42 atoms, 24 k-points, 4 steps) on 16 vCPUs (Intel Xeon), summing to 7.1 min.", "r²SCAN single point, 4 runs: from 27 s (14 atoms, 720 k-points) to 1.9 min (42 atoms, 48 k-points, cell with vacuum) on 16 vCPUs (Intel Xeon), summing to 4.5 min.", "r²SCAN single point, 4 runs: from 37 s (7 atoms, 1,296 k-points) to 81 s (7 atoms, 1,458 k-points) on 4 vCPUs (Intel Xeon), summing to 4.1 min.", "Together these used 4.4 vCPU-hours.", "These runs were for 4 cuts of its faces together."]}}